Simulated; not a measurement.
{"material": "amorphous Ga₉₄Hf₆ oxide", "family": "amorphous oxide semiconductors", "design": {"base": "Ga", "second": "Hf", "second_percent": 6, "third": null, "third_percent": 0, "fourth": null, "fourth_percent": 0}, "nominal_atomic_percent": {"Ga": 37.15, "Hf": 2.37, "O": 60.47}, "method": "One cell of this glass, which learned potentials quenched from the melt and DFT then relaxed. One cell's values scatter about the glass's. Springs kept the hot anions from pairing. So fast a quench leaves more disorder than a real glass has, and the composition may really crystallise or unmix. VASP then calculated the cells in r²SCAN+rVV10 at one k-point, without spin. A cell counts as relaxed if no force is over 0.15 eV/Å. A learned potential proposes how the ions follow a strain or a field, and directions in which it slides are pinned. That can leave one cell's modulus a fifth too high. The moduli are Voigt's averages, an upper bound. Neighbours are counted within 1.32 times the cation's usual distance to its three nearest anions, and their means are over the cations. The mean bond length averages each kind of bond's median. The formation energy is from the elements' crystals and molecules, whose runs had their own cutoff and k-meshes, with no correction. The electrons' responses are plain r²SCAN's. The spectrum is of independent electrons on a finer mesh, with the empty bands raised by HSE06's shift. Tauc's line is fitted where α is 30,000 to 200,000 per cm, and no gap is given where it ends well below the cells' lowest transitions. The index is at 633 nm, from ε∞ in a finite field, with that spectrum's dispersion.", "check_against_measurements": {"summary": "Against measurements on dense films and bulk glasses of oxides and oxynitrides, this method's mean error, and its root-mean-square error in a change, were: density 1% low and 5% (45 cases); Young's modulus 18% low and 21% (29 cases); index 1% high and 3% (34 cases); dielectric constant κ 3% low and 37% (76 cases); Tauc gap 13% low and 23% (31 cases, and 1 with no value). Over amorphous materials of all sorts, they were 1% high and 2% for 50 bond lengths, and 1% high and 13% for 53 coordination numbers. No formation energy or thermal conductivity was compared.", "properties": {"density": {"bar": "met", "least_change_taken_as_resolved": "12%"}, "Young's modulus": {"bar": "missed, with an error in a change of 21% (23% among films), against a bar of 11% and 64% for predicting no change", "least_change_taken_as_resolved": "26%"}, "refractive index": {"bar": "missed, with an error in a change of 4.1% among films, against a bar of 3.5% and 19% for predicting no change", "least_change_taken_as_resolved": "7%"}, "dielectric constant κ": {"bar": "missed, with an error in a change of 37% (45% among films), against a bar of 15% and 90% for predicting no change", "least_change_taken_as_resolved": "57%"}, "mean bond length": {"bar": "missed, with an error in a change of 2.7% among films, against a bar of 2% and 22% for predicting no change", "least_change_taken_as_resolved": "4%"}, "mean coordination number": {"bar": "missed, with an error in a change of 13% (15% among films), against a bar of 10% and 69% for predicting no change", "least_change_taken_as_resolved": "17%"}}}, "atoms_in_the_cell": {"Ga": 38, "Hf": 2, "O": 61}, "density_g_per_cm3": 5.365, "youngs_modulus_gpa": 115.321, "mean_coordination": 4.725, "mean_bond_length_angstrom": 1.915, "formation_energy_ev_per_atom": -2.096, "static_dielectric_constant": 10.477, "refractive_index": 1.881, "bulk_modulus_gpa": 96.966, "shear_modulus_gpa": 44.294, "electronic_dielectric_constant": 3.438, "hse06_gap_between_levels_at_gamma_ev": 3.582, "failures": [], "structure_from_the_learned_potential": {"cubic_cell_side_angstrom": 10.764, "positions_angstrom": {"Ga": [[7.947, 5.077, 8.846], [2.323, 1.893, 6.65], [10.034, 3.435, 6.906], [1.577, 5.214, 6.552], [1.14, 3.788, 1.069], [4.229, 8.104, 8.864], [4.933, 1.383, 0.83], [0.394, 0.551, 1.752], [1.332, 9.256, 10.408], [8.774, 8.486, 5.75], [8.553, 5.127, 1.414], [6.466, 9.662, 10.199], [8.975, 0.2, 10.587], [6.457, 7.019, 6.79], [0.204, 6.379, 2.086], [10.717, 0.374, 4.828], [5.829, 10.139, 6.679], [6.139, 3.635, 2.885], [4.696, 7.437, 0.867], [9.098, 5.703, 5.142], [1.784, 6.109, 9.943], [4.2, 3.806, 5.374], [3.883, 7.103, 5.352], [0.592, 7.931, 5.224], [3.671, 0.21, 8.771], [2.949, 10.013, 5.593], [5.668, 4.524, 0.142], [7.954, 1.656, 8.429], [10.07, 6.623, 7.821], [0.431, 1.528, 9.624], [9.35, 7.762, 10.596], [5.532, 3.945, 7.81], [6.768, 6.873, 3.518], [8.073, 0.651, 3.05], [3.357, 5.287, 2.567], [2.669, 1.932, 3.272], [2.262, 8.523, 2.695], [3.12, 3.126, 9.249]], "Hf": [[4.973, 9.843, 2.943], [7.619, 2.299, 5.558]], "O": [[2.776, 9.454, 9.302], [4.629, 7.597, 7.142], [9.168, 1.854, 7.003], [5.953, 3.561, 5.954], [9.654, 4.697, 8.141], [5.871, 7.959, 2.392], [2.338, 8.224, 5.789], [0.752, 7.598, 3.303], [5.75, 10.523, 0.96], [9.271, 0.61, 1.645], [5.691, 7.977, 10.156], [4.736, 5.621, 1.289], [3.227, 5.363, 5.812], [6.791, 0.952, 6.801], [8.505, 7.191, 4.181], [6.83, 10.26, 3.512], [0.483, 7.604, 10.337], [5.26, 9.9, 8.544], [3.999, 1.558, 10.017], [10.312, 8.195, 6.859], [2.876, 9.929, 3.719], [7.161, 3.297, 8.469], [9.282, 6.846, 1.43], [9.072, 1.123, 4.538], [1.051, 3.428, 6.545], [7.351, 0.481, 9.676], [7.308, 5.117, 2.801], [7.187, 8.815, 6.618], [8.305, 9.216, 10.749], [1.776, 4.171, 10.072], [1.146, 9.667, 1.448], [4.097, 1.08, 2.457], [1.769, 5.828, 1.275], [8.816, 6.791, 9.189], [7.48, 4.913, 10.709], [0.204, 6.0, 5.461], [2.406, 3.601, 2.411], [0.923, 1.203, 3.369], [10.283, 4.522, 1.824], [8.374, 6.521, 6.618], [3.645, 0.438, 6.951], [0.95, 1.943, 0.632], [3.719, 3.235, 7.42], [7.075, 2.259, 3.587], [8.947, 3.918, 5.391], [5.828, 2.982, 1.166], [1.178, 6.15, 8.101], [9.426, 1.924, 9.71], [5.761, 6.65, 5.06], [4.648, 4.187, 9.493], [3.387, 6.933, 10.026], [4.63, 4.287, 3.623], [1.335, 0.385, 5.994], [3.321, 6.91, 3.496], [1.89, 1.725, 8.574], [3.646, 8.799, 1.492], [6.342, 5.656, 8.052], [3.133, 2.351, 4.985], [4.831, 9.674, 5.174], [10.763, 10.492, 9.948], [10.129, 9.382, 4.69]]}}, "structure_relaxed_by_dft": {"cubic_cell_side_angstrom": 10.722, "positions_angstrom": {"Ga": [[7.926, 5.127, 8.647], [2.349, 1.905, 6.623], [10.017, 3.392, 6.941], [1.577, 5.204, 6.55], [1.131, 3.738, 1.043], [4.237, 8.055, 8.833], [4.988, 1.377, 0.845], [0.367, 0.554, 1.776], [1.309, 9.21, 10.369], [8.672, 8.661, 5.546], [8.517, 5.08, 1.349], [6.436, 9.648, 10.173], [8.901, 0.261, 10.574], [6.426, 6.961, 6.765], [0.192, 6.381, 2.005], [10.666, 0.478, 4.84], [5.766, 10.071, 6.656], [6.116, 3.609, 2.901], [4.697, 7.411, 0.865], [9.056, 5.66, 5.197], [1.789, 6.077, 9.909], [4.165, 3.838, 5.316], [3.87, 7.127, 5.314], [0.541, 7.899, 5.16], [3.622, 0.19, 8.748], [2.904, 9.98, 5.567], [5.705, 4.518, 0.134], [7.926, 1.628, 8.382], [10.041, 6.608, 7.781], [0.422, 1.488, 9.558], [9.278, 7.756, 10.569], [5.492, 3.948, 7.757], [6.749, 6.818, 3.498], [7.993, 0.629, 3.086], [3.328, 5.283, 2.52], [2.683, 1.904, 3.245], [2.25, 8.51, 2.678], [3.119, 3.066, 9.24]], "Hf": [[4.977, 9.792, 2.963], [7.577, 2.33, 5.604]], "O": [[2.733, 9.373, 9.232], [4.613, 7.64, 7.085], [9.208, 1.762, 6.987], [5.906, 3.592, 5.889], [9.738, 4.666, 8.207], [5.873, 7.926, 2.375], [2.278, 8.203, 5.755], [0.719, 7.573, 3.264], [5.82, 10.477, 1.048], [9.204, 0.635, 1.672], [5.706, 7.94, 10.122], [4.751, 5.595, 1.275], [3.218, 5.385, 5.796], [6.776, 0.909, 6.797], [8.447, 7.168, 4.269], [6.866, 10.098, 3.645], [0.468, 7.536, 10.39], [5.248, 9.865, 8.546], [3.947, 1.486, 10.052], [10.11, 8.122, 6.7], [2.844, 9.95, 3.687], [7.244, 3.324, 8.13], [9.179, 6.833, 1.446], [9.01, 1.176, 4.533], [1.079, 3.411, 6.543], [7.231, 0.603, 9.723], [7.312, 5.078, 2.787], [7.163, 8.758, 6.576], [8.255, 9.227, 10.692], [1.77, 4.138, 10.006], [1.131, 9.64, 1.449], [4.157, 1.082, 2.485], [1.795, 5.808, 1.264], [8.771, 6.839, 9.121], [7.504, 4.858, 10.566], [0.202, 5.961, 5.449], [2.414, 3.562, 2.366], [0.908, 1.261, 3.368], [10.253, 4.511, 1.743], [8.216, 6.17, 6.746], [3.687, 0.41, 6.909], [0.947, 1.9, 0.609], [3.686, 3.229, 7.396], [6.948, 2.189, 3.654], [8.971, 3.856, 5.384], [5.893, 2.968, 1.168], [1.204, 6.218, 8.071], [9.382, 1.941, 9.678], [5.732, 6.595, 5.033], [4.7, 4.012, 9.489], [3.409, 6.873, 9.991], [4.598, 4.307, 3.576], [1.332, 0.403, 5.999], [3.302, 6.923, 3.459], [1.916, 1.649, 8.541], [3.653, 8.8, 1.478], [6.16, 5.685, 8.128], [3.144, 2.342, 4.955], [4.784, 9.553, 5.13], [10.68, 10.418, 9.876], [10.102, 9.44, 4.591]]}}, "run_times": ["melt and quench on the learned potential PET-MAD-S 1.6 (with VASP's single points, to correct its pressure), 6 runs (99 to 101 atoms): 1,739 to 3,180 s each on 16 vCPUs (AMD EPYC, Intel Xeon).", "r²SCAN+rVV10 relaxation in VASP, 6 runs (99 to 101 atoms): 414 to 903 s each on 16 vCPUs (AMD EPYC, Intel Xeon).", "r²SCAN response to a field in VASP, 4 runs (99 to 101 atoms): 996 to 3,057 s each on 16 vCPUs (AMD EPYC, Intel Xeon).", "r²SCAN+rVV10 force constants in VASP, 4 runs (99 to 101 atoms): 916 to 1,339 s each on 16 vCPUs (AMD EPYC).", "r²SCAN+rVV10 elastic constants in VASP, 6 runs (99 to 101 atoms): 1,552 to 2,649 s each on 16 vCPUs (AMD EPYC, Intel Xeon).", "HSE06 levels in VASP, 4 runs (99 to 101 atoms): 259 to 404 s each on 16 vCPUs (AMD EPYC).", "r²SCAN optical spectrum in VASP, 4 runs (99 to 101 atoms): 1,370 to 2,940 s each on 16 vCPUs (AMD EPYC)."]}